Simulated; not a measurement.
{"formula": "GeO", "space_group": "Pca2_1", "property": "point defect", "of": {"defect": "interstitial Ge"}, "method": {"name": "r²SCAN+rVV10 supercell at one k-point, searched from several starting structures in PBEsol, relaxed in VASP, given its energies by single points in our DFT code, corrected for its size, and set against HSE06's band edges", "program": "VASP 6.6.1 for the supercells' structures, with our DFT code for their energies, our DFT code for the band edges and the permittivity, and pydefect 0.10.1 for the correction", "known_error": "This sort of defect wasn't checked systematically, but donors' levels deeper than 0.1 eV were 0.4 eV from measured ones on average, and anion vacancies' 0.6 eV; formation energies were 0.5 eV off for Schottky and Frenkel pairs, nearly all in halides, and a like calculation of neutral oxygen vacancies was 0.8 eV off. All those tests but the oxygen vacancies' had VASP's energies for the supercells, and not our DFT code's. The cells weren't relaxed again in our DFT code, which would usually change the energies only slightly. A capture's relaxation and emission peak are more sensitive to that."}, "notes": ["Charges from +4 to −2 were calculated, in a supercell of 64 atoms whose images lie 10.5 Å apart. There, at one mean-value k-point, away from Γ, VASP relaxed 30 defect structures with PBEsol, and then, with r²SCAN+rVV10, the best at each charge that the defect held. A relaxation stops, often at its first step in the second functional, once it is predicted to gain under 4 meV more in the first or 8 meV in the second, and that gain is counted. One that runs out of steps may have up to 50 meV left. The size correction (after Kumagai and Oba) uses a static permittivity of 8.1 to 11.7 by axis.", "The remaining notes are on the crystal's structure and ground state.", "The gap in r²SCAN+rVV10 is typically 20 to 30% too narrow, by our tests."], "caution": "Some of these results are doubtful; see the notes after them.", "values": {"host_band_gap_eV": 2.71, "stable_charges": [2, 0, -1, -2], "transition_levels": [{"charges": "+2/0", "above_valence_band_eV": 0.69, "below_conduction_band_eV": 2.02}, {"charges": "0/-1", "above_valence_band_eV": 1.8, "below_conduction_band_eV": 0.92}, {"charges": "-1/-2", "above_valence_band_eV": 2.02, "below_conduction_band_eV": 0.7}], "formation_energy_with_fermi_level_at_valence_band_top_eV": {"+3": 2.03, "+2": 1.4, "+1": 2.31, "0": 2.78, "-1": 4.57, "-2": 6.59}, "formation_energy_with_fermi_level_in_mid_gap_eV": 2.78, "growth_for_these_energies": {"favours_the_defect": "most", "chemical_potentials_from_elements_at_0_K_eV": {"Ge": 0.0}, "in_equilibrium_with": ["the phases into which the crystal would decompose, in its place", "elemental Ge"]}, "unpaired_electrons": {"+2": 0, "0": 0, "-1": 1, "-2": 0}, "capture_of_a_carrier": {"charge_before": -1, "captures": "hole", "zero_phonon_line_eV": 1.8, "relaxation_energy_eV": 0.65, "mean_phonon_energy_meV": null, "huang_rhys_factor": null, "classical_barrier_to_nonradiative_capture_eV": null, "emission_peak_if_radiative_eV": 1.14, "emission_width_at_300_K_eV": 0.46}}, "structure": {"cell": {"a": 5.054, "b": 5.268, "c": 4.739}, "sites": [["Ge", "4a", 0.0372, 0.22, 0], ["O", "4a", 0.1232, 0.0951, 0.369]], "relaxed_in": "r²SCAN+rVV10", "starting_structure": "a guess, made by putting other elements into another crystal's structure, and relaxing or resizing it with learned potentials"}, "ground_state": {"method": "r²SCAN+rVV10", "program": "our DFT code", "energy_above_hull_meV_per_atom": 170, "magnetic_order": "none"}, "notes_on_the_results": {"notes": ["Aligned by the mean electrostatic potential, HSE06's valence-band top lies 0.26 eV below r²SCAN+rVV10's, and its conduction-band bottom 0.29 eV above r²SCAN+rVV10's, whose gap is 2.16 eV with the supercell's settings. Unless it is said below, a deep level stays put while those edges move, so its depth changes by that edge's shift.", "The formation energies and levels are from single points in our DFT code with r²SCAN+rVV10, at the same k-point, on the structures that VASP relaxed: the perfect cell's and the defect's at charges of +4, +3, +2, +1, 0, −1 and −2. The elements' energies are our DFT code's too, as the chemical potentials are. The structures, the spins, the orbitals that decide which states count and the relaxation that follows a capture are VASP's. So are r²SCAN's own gap and band edges above.", "The level (+2/0) takes more than one electron at once (negative U), and there the charge +1 lies 0.23 eV higher.", "At a charge of +2, it has 1 O at 1.90 Å, and one Ge atom has moved 1.0 Å away from it. At a charge of 0, it has 1 O at 1.84 Å, and one O atom has moved 1.2 Å off its site. At a charge of −1, with one unpaired electron and 55% of the atoms' spin on three Ge, it has 1 O at 1.84 Å, and one O atom has moved 2.0 Å off its site. At a charge of −2, it has 1 O at 1.87 Å, and one O atom has moved 2.0 Å off its site.", "These energies put the crystal 170 meV per atom above its competing phases of other formulas, so it is taken as level with them, which narrows the chemical potentials' range or fixes them.", "At a charge of −1 the defect can capture a hole from the valence-band top, which frees 1.80 eV. The atoms then rearrange, by 13.4 amu^½ Å in mass-weighted distance, and give 0.65 eV to phonons, so the emission peaks at 1.14 eV. Of that relaxation, 0.17 eV is the correction for the cell's size, mostly for the ions' polarisation beyond it. The motion and its forces are only those within the cell. An atom moves by 1.5 Å or more, so that distance is too long if a like site lies nearer. By the forces that set off that motion, the phonons' mean energy is 33 meV, and so the Huang–Rhys factor is 20. That makes the band 0.35 eV wide at half its height in the cold, and 0.46 eV at 300 K. The two states' parabolas cross 0.50 eV up, which is the classical barrier to capture without light. Any error in HSE06's gap passes into these energies. One pair of parabolas doesn't describe so long a move, so the phonons' energy, the Huang–Rhys factor and the barrier can't be trusted. In our tests in GaN, this method's emission peaks were 0.15 to 0.9 eV too low.", "With the Fermi level at the valence-band top, the formation energy is 3.04 eV at a charge of +4. By these runs that charge is never stable, and in a larger cell the defect may not keep it.", "O₂ is taken as no richer than at 1000 K and 1 bar, and all else is at 0 K. No growth is in equilibrium with so unstable a crystal. Its own atoms' chemical potentials are on average 0.17 eV higher than those that are used, and one element's may be many times that, which would shift the formation energies, but not the levels.", "The size correction reaches 2.0 eV, so the energy at a charge of +3 is less sure. The charge −1 is stable by only 0.11 eV, which is within this method's error, so it may not be stable at all. Each charge's spin was chosen at a k-point that splits degenerate levels, and in PBEsol unless another came close there, so a higher one may be the true one. Only the nearest neighbours are listed, so longer bonds may be left out. HSE06 often makes so wide a gap too narrow, by a few tenths of an eV or, in the widest, by over 2 eV, so levels may lie further from one edge or both than is given, and one just inside the true gap may be missed. The edges' error also passes into the formation energies of charged states, and of those with a shallow or localised carrier."]}, "run_times": {"this_property": ["Our DFT code, r²SCAN single point, 2 runs (8 atoms): 8 s (96 k-points) and 16 s (300 k-points) on 4 vCPUs (AMD EPYC).", "Our DFT code, r²SCAN single point with band energies, 2 runs (8 atoms, 96 k-points): 10 s (bands at 21 k-points) and 19 s (bands at 114 k-points) on 4 vCPUs (AMD EPYC).", "Our DFT code, HSE06 single point with band energies (8 atoms, 5×5×5 k-mesh, bands at 2 k-points): 34 s on 16 vCPUs (AMD EPYC).", "Our DFT code, r²SCAN single point with band energies (8 atoms, 192 k-points, bands at 4 k-points): 9 s on 4 vCPUs (AMD EPYC).", "Our DFT code, r²SCAN DFPT Γ-point phonons, permittivity and Born charges with their ground state (8 atoms, 108 k-points, further k-points of its own for the field's response): 20 s on 16 vCPUs (AMD EPYC).", "pydefect, finite-size charge corrections, 31 runs: 2 to 3 s each on 4 vCPUs (AMD EPYC), summing to 72 s.", "Our DFT code, r²SCAN+rVV10 single point, 8 runs (1 k-point): from 20 s (64 atoms) to 2.8 min (65 atoms, spin-polarised, charged cell) on 4 vCPUs (Intel Xeon), summing to 9.9 min.", "Our DFT code, r²SCAN+rVV10 single point with band energies (8 atoms, 192 k-points, bands at 4 k-points): 17 s on 4 vCPUs (Intel Xeon).", "Its runs, timed or not, include those on the perfect crystal, and any on an element, but not those behind its hull of competing phases."]}}